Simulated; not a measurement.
{"reaction": "Zr(NMe2) → Zr + NMe2", "what": "Loss of NMe2 from (dimethylamido)zirconium as a radical, in the gas", "ligands": {"NMe2": "dimethylamido"}, "about": "Each species is calculated as one uncharged molecule in vacuum, in its lowest form found, whatever its form in a real solid, liquid or vapour. Molecules are chosen to fill series, and some have never been made.", "series": ["Loss of NMe2 from M(NMe2) as a radical, in the gas", "Loss of X from ZrX as a radical, in the gas", "Loss of NMe2 from Zr(NMe2)ₙ as a radical, in the gas"], "method": {"program": "The DFT code, in Gaussian basis sets, with all electrons and scalar relativity (X2C).", "structures": "Shapes, conformers and spins were searched with the learned potential OrbMol-v2. The lowest few of each spin were then relaxed in PBE0-D3(BJ), which also gave the harmonic vibrations. That used x2c-TZVPPall on C and H, and the energies' basis on other atoms.", "energies": "Single points on those structures, each with a search for lower electronic states, in x2c-TZVPPall (quadruple zeta from K on) with added diffuse functions, and with no counterpoise correction. Open shells are unrestricted, and so is a singlet where that lowers it. Each species has the spin that is lowest in ωB97M-V, which is the main method. ωB97M(2) is a double hybrid. Its second-order term can fail badly for a partly filled d shell, above all in the first row.", "CCSD(T)": "On restricted Hartree–Fock orbitals, in x2c-TZVPPall, plus MP2's change on going to x2c-QZVPPall with added diffuse functions. Hf to Hg instead have cc-pwCVTZ-PP and cc-pwCVQZ-PP, with core potentials. The valence is correlated, with any shells just under it, and the rest is frozen. It isn't extrapolated to a complete basis.", "thermal_terms": "An ideal gas at 1 bar, of rigid rotors with PBE0-D3(BJ)'s unscaled harmonic vibrations. The entropy of modes under about 100 cm⁻¹ is damped by Grimme's formula. Only one conformer counts, so entropies and free energies of floppy molecules are rough. All the methods share these terms, and the spin–orbit shift.", "charges_and_bond_orders": "Intrinsic charges and spin populations come from the DFT code's own form of intrinsic atomic orbitals, and bond orders are Wiberg–Mayer indices in similar orbitals.", "spin_orbit_coupling": "Only degenerate radicals' first-order lowering is counted, from their PBE0 orbitals, or for a free atom from the DFT code's built-in PBE atom."}, "check_against_measurements": "This reaction counts as unchecked, as the check had too few cases like it. On 30 measured transition metals' bond enthalpies (nearly all to F, Cl or methyl, and none of them to Zr or Hf), ωB97M-V is off by a mean of 18 kJ/mol (4.8%), and passes the marks that were set beforehand.", "check_of_the_search": "Of 139 random reactions that were searched again, with 2.5 times the effort and other random starts, 0 of 263 species and 2 of 32 saddles came out over 4 kJ/mol lower. The largest fall in a barrier was 41 kJ/mol (13%). The reaction enthalpies moved by a mean of 0.1 kJ/mol (0.04%). That leaves out 1 whose repeat hadn't ended.", "doubts": ["Zr has a degenerate ground state, whose spin–orbit lowering (about 9 kJ/mol to first order) is treated only roughly, and may be missed in part or wholly. Every method shares that error.", "Some of these results are doubtful; see the notes after them."], "products_less_reactants": {"enthalpy_at_298_K_kJ_per_mol": {"ωB97M-V": 328.4, "PBE0-D3(BJ)": 334.9, "r²SCAN-D4": 327.8, "ωB97M(2)": 339.4, "CCSD(T)": 344.5}, "agreement": "The 5 values agree on its sign. They span 17 kJ/mol, or 5% of ωB97M-V's.", "its_parts_kJ_per_mol": {"ωB97M-V electronic energy": 343.4, "spin–orbit shift": -9.5, "PBE0-D3(BJ) zero-point energy": -9.1, "heating to 298 K": 3.6}, "PBE0-D3(BJ)_entropy_at_298_K_J_per_mol_K": 132, "ωB97M-V_Gibbs_energy_at_1_bar_kJ_per_mol": {"298 K": 289, "500 K": 262, "700 K": 234}, "D3(BJ)_dispersion's_part_of_PBE0's_value_kJ_per_mol": 8.8}, "the_broken_bond_in_PBE0-D3(BJ)": {"ligand": "NMe2", "distances_Å": {"Zr–N": 1.971}, "bond_order": 1.24, "relaxed_force_constant_N_per_m": 341, "ligand's_intrinsic_charge_e": -0.18, "ligand's_Bader_charge_e": -0.53, "electronic_energy_to_part_the_unrelaxed_fragments_kJ_per_mol": 351, "their_relaxation_afterwards_kJ_per_mol": {"the rest": 0, "the ligand": -3}}, "ceilings_on_the_rate": {"method": "A rough ceiling, as no path was searched: the equilibrium constant, times the rate at which the two products would rejoin if every collision of hard spheres 5 Å across did so, and at most kT/h. A barrier to rejoining, a change of spin or the need to line up makes the real rate lower, perhaps by powers of ten. It's the forward rate alone, in the high-pressure limit, so a small molecule at a reactor's pressure can be far slower, and a surface far faster. The rates aren't checked against measurements, and an error of 10 kJ/mol changes one 8-fold at 300 °C. The methods share their entropies, whose error can be tenfold too, and isn't in the spread.", "200 °C": {"log10_of_the_rate_per_s": {"ωB97M-V": -19.5, "PBE0-D3(BJ)": -20.2, "r²SCAN-D4": -19.4, "ωB97M(2)": -20.7, "CCSD(T)": -21.2}, "spread_across_methods_in_powers_of_ten": 1.8, "in_ωB97M-V": {"set_by": "the products' parting", "ΔH_kJ_per_mol": 330, "log10_of_the_prefactor_of_exp(−ΔH/RT)_per_s": 17.0}}, "300 °C": {"log10_of_the_rate_per_s": {"ωB97M-V": -13.1, "PBE0-D3(BJ)": -13.7, "r²SCAN-D4": -13.1, "ωB97M(2)": -14.1, "CCSD(T)": -14.6}, "spread_across_methods_in_powers_of_ten": 1.5, "in_ωB97M-V": {"set_by": "the products' parting", "ΔH_kJ_per_mol": 330, "log10_of_the_prefactor_of_exp(−ΔH/RT)_per_s": 17.0}}, "400 °C": {"log10_of_the_rate_per_s": {"ωB97M-V": -8.7, "PBE0-D3(BJ)": -9.2, "r²SCAN-D4": -8.6, "ωB97M(2)": -9.5, "CCSD(T)": -9.9}, "spread_across_methods_in_powers_of_ten": 1.3, "in_ωB97M-V": {"set_by": "the products' parting", "ΔH_kJ_per_mol": 331, "log10_of_the_prefactor_of_exp(−ΔH/RT)_per_s": 17.0}}}, "species": [{"species": "Zr(NMe2)", "name": "(dimethylamido)zirconium", "formula": "C2H6NZr", "spin": "doublet", "⟨S²⟩_in_ωB97M-V": 0.766, "spins_tried": ["doublet", "quartet"], "electronic_energies_of_other_low_spins_over_this_one_kJ_per_mol": {"quartet": {"ωB97M-V": 31.7, "PBE0-D3(BJ)": -1.0, "r²SCAN-D4": -4.5, "ωB97M(2)": 28.2}}, "starts_relaxed": {"by the learned potential": 34, "by DFT, until clearly higher": 2}, "in_PBE0-D3(BJ)": {"bonds_to_the_centre": [{"ligand": "NMe2", "count": 1, "distances_Å": {"Zr–N": 1.971}, "bond_order": 1.24, "relaxed_force_constant_N_per_m": 341, "ligand's_intrinsic_charge_e": -0.18}], "centre's_charge_e": {"intrinsic": 0.18, "Bader": 0.53}, "centre's_intrinsic_spin_population": 1.05, "dipole_moment_D": 1.49, "highest_filled_level_eV": -4.13, "orbital_gap_eV": 2.53, "zero_point_energy_kJ_per_mol": 211.8, "entropy_at_298_K_J_per_mol_K": 328, "strongest_harmonic_infrared_bands_[cm⁻¹,km/mol]": [[964, 104], [1294, 37], [2988, 154], [3043, 36], [3055, 69]], "atoms_Å": "Zr 0.000 0.000 0.000; C -1.089 1.856 -1.970; N -1.230 1.418 -0.600; C -2.264 2.097 0.137; H -2.013 1.689 -2.538; H -0.833 2.921 -2.025; H -0.289 1.297 -2.471; H -2.074 3.176 0.184; H -2.311 1.717 1.160; H -3.246 1.944 -0.328"}}, {"species": "Zr", "name": "zirconium atom", "formula": "Zr", "spin": "triplet", "⟨S²⟩_in_ωB97M-V": 2.003, "spins_tried": ["singlet", "triplet", "quintet"], "electronic_energies_of_other_low_spins_over_this_one_kJ_per_mol": {"quintet": {"ωB97M-V": 36.9, "PBE0-D3(BJ)": -5.9, "r²SCAN-D4": -18.3, "ωB97M(2)": 46.5}, "broken-symmetry singlet (a mixture of spins, with ⟨S²⟩ = 1.00 in ωB97M-V)": {"ωB97M-V": 29.2, "PBE0-D3(BJ)": 21.2, "r²SCAN-D4": 18.5, "ωB97M(2)": 30.2}}, "in_PBE0-D3(BJ)": {"centre's_intrinsic_spin_population": 2.0, "dipole_moment_D": 0.0, "highest_filled_level_eV": -4.56, "orbital_gap_eV": 2.56, "zero_point_energy_kJ_per_mol": 0.0, "entropy_at_298_K_J_per_mol_K": 181, "atoms_Å": "Zr 0.000 0.000 0.000"}}, {"species": "NMe2", "name": "dimethylaminyl radical", "formula": "C2H6N", "smiles": "C[N]C", "spin": "doublet", "⟨S²⟩_in_ωB97M-V": 0.754}], "notes_on_the_results": {"doubts": ["The methods disagree on the spin of Zr(NMe2): the quartet is lower in r²SCAN-D4. Every value is for the doublet.", "The methods disagree on the spin of Zr: the quintet is lower in PBE0-D3(BJ) and r²SCAN-D4. Every value is for the triplet."]}, "run_times": ["search over shapes, conformers and spins, with the learned potential OrbMol-v2, 2 runs (9 to 10 atoms): 11 to 31 s each on 4 vCPUs (AMD EPYC).", "PBE0-D3(BJ) relaxations and vibrations, in the DFT code, 3 runs (1 to 10 atoms): 16 to 711 s each on 4 vCPUs (AMD EPYC).", "single points in four functionals, with PBE0's charges and bond orders, in the DFT code, 6 runs (1 to 10 atoms): 31 to 589 s each on 4 vCPUs (AMD EPYC).", "PBE0 single points without and with spin–orbit coupling, in the DFT code, 3 runs (1 to 10 atoms): 23 to 183 s each on 4 vCPUs (AMD EPYC).", "CCSD(T) in a triple-zeta basis, and MP2 in a quadruple-zeta one, in the DFT code (10 atoms): 399 s on 16 vCPUs (AMD EPYC).", "CCSD(T) in a triple-zeta basis, and MP2 in a quadruple-zeta one, in the DFT code (1 atoms): 26 s on 4 vCPUs (AMD EPYC).", "CCSD(T) in a triple-zeta basis, and MP2 in a quadruple-zeta one, in the DFT code (9 atoms): 28 s on 8 vCPUs (AMD EPYC).", "PBE0-D3(BJ) single points of the two unrelaxed fragments, in the DFT code (1 atoms): 16 s on 4 vCPUs (AMD EPYC)."]}